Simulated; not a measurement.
{"formula": "Sc4Sb2AsSe", "space_group": "P2/m", "property": "Bader charges", "method": {"name": "r²SCAN, with Bader's analysis of the density", "program": "our DFT code", "known_error": "In our tests on over 100 crystals, our DFT code's and VASP's mean charges of an element differed by 0.01 e in the median, and by about 0.3 e at most, in perchlorates, where our DFT code's match a calculation with all the electrons."}, "notes": ["A Bader charge is not an oxidation state: in a salt it's usually smaller, and in an alloy it also counts how the atoms share the space.", "Our own script averages the atoms' charges, and gives any maximum of the density on a bond between two like atoms of a non-metal or metalloid to those atoms.", "Electrons between the atoms, as in an electride, count as an atom's unless the density has a maximum there.", "The values leave out spin–orbit coupling."], "values": {"mean_charges_e": {"Sc": 1.61, "Sb": -1.59, "As": -1.8, "Se": -1.47}, "mean_basin_volumes_Å3": {"Sc": 11.8, "Sb": 36.6, "As": 31.8, "Se": 30.7}}, "structure": {"cell": {"a": 6.924, "b": 3.998, "c": 6.993, "beta": 109.24}, "sites": [["Sc", "2m", 0.2392, 0, 0.732], ["Sc", "2n", 0.249, 0.5, 0.2643], ["Sb", "1a", 0, 0, 0], ["Sb", "1e", 0.5, 0.5, 0], ["As", "1f", 0, 0.5, 0.5], ["Se", "1g", 0.5, 0, 0.5]], "relaxed_in": "r²SCAN", "starting_structure": "a calculated one from the Alexandria database"}, "ground_state": {"method": "r²SCAN", "program": "our DFT code", "energy_above_hull_meV_per_atom": 27, "magnetic_order": "none"}, "run_times": {"this_property": ["Our DFT code, r²SCAN single point with Bader charges (8 atoms, 480 k-points): 13 s on 16 vCPUs (AMD EPYC)."]}}